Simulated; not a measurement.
{"formula": "NaTiVS3", "space_group": "Cmcm", "property": "relaxed structure and formation energy", "method": {"name": "r²SCAN", "program": "dft", "known_error": "On magnetic metals in our tests, it missed measured formation enthalpies by 0.08 eV per atom and volumes by 2% on average. Its competing phases and elements may have used any of our builds. Put on one zero, their energies agreed within 0.13 meV per atom in nine of ten, but about one magnetic run in fifty ended in another state."}, "notes": ["A learned potential took the relaxation's first steps, and DFT finished it. No distortion of lower symmetry was looked for, except any that an order of spins or orbitals brings, so the crystal may be unstable against one.", "The hull is built from a list of measured and predicted phases of these elements, in the same method. Most of those were relaxed by a learned potential and then loosely by DFT, which in a few left the potential's cell as it was.", "In our tests the cohesive energies of 22 transition metals missed by 0.4 eV per atom on average, and a compound carries its elements' errors in proportion.", "A label such as S1 counts that element's sites, in the structure's order.", "Our list of phases has no other structure of this formula, so none was compared.", "Without a U, r²SCAN can turn an insulating sulfide or selenide with moments into a metal, as r²SCAN did GaV₄S₈ in our tests, though most such metals had no gap in HSE06 either.", "r²SCAN can give a metal moments that are too large, or that the real one lacks, and can choose the wrong order."], "caution": "Some of these results are doubtful; see the notes after them.", "values": {"formation_energy_eV_per_atom": -1.351, "energy_above_hull_meV_per_atom": 153, "cohesive_energy_eV_per_atom": 4.57, "band_gap_eV": 0.0, "states_at_fermi_level_per_eV_per_atom": 0.27, "unenhanced_sommerfeld_coefficient_mJ_per_K2_per_mol_of_atoms": 0.63, "density_g_per_cm3": 3.25, "volume_Å3_per_atom": 18.58, "magnetic_order": "antiferromagnetic", "kind_of_order_is_decided_in_this_method": true, "net_moment_μB_per_formula_unit": 0.0, "dimensions_of_bonding": 3, "is_polar": false, "nearest_neighbours_Å": {"V–S": 2.26, "Ti–S": 2.5, "Na–S": 2.88}, "neighbours": {"Na": "8 S (2 at 2.88, 4 at 3.04 and 2 at 3.32 Å)", "Ti": "6 S (4 at 2.50 and 2 at 2.59 Å) and 4 V at 2.97 Å [TiS₆ octahedron, angles 85 to 95°]", "V": "4 S (2 at 2.26 and 2 at 2.29 Å) and 4 Ti at 2.97 Å [VS₄ tetrahedron, angles 101 to 112°]", "S1": "2 V at 2.29 Å (101° apart), 2 Ti at 2.59 Å and 2 Na at 2.88 Å", "S2": "1 V at 2.26 Å, 2 Ti at 2.50 Å and 3 Na (2 at 3.04 and 1 at 3.32 Å)"}, "shortest_distances_of_other_pairs_Å": {"Na–V": 3.44, "Na–Na": 3.53, "Ti–Ti": 3.53, "V–V": 3.53}, "lowest_mixture_of_other_formulas": [{"formula": "NaTiS2", "space_group": "R-3m", "share_of_atoms": 0.667, "formation_energy_eV_per_atom": -1.597, "structure_is_from": "the Materials Project"}, {"formula": "VS", "space_group": "P6_3/mmc", "share_of_atoms": 0.333, "formation_energy_eV_per_atom": -1.319, "structure_is_from": "the Materials Project"}], "energy_above_that_mixture_meV_per_atom": 153}, "structure": {"cell": {"a": 3.531, "b": 13.377, "c": 9.442}, "sites": [["Na", "4c", 0, 0.2494, 0.25], ["Ti", "4a", 0, 0, 0], ["V", "4c", 0, 0.5291, 0.25], ["S", "4c", 0, 0.9196, 0.25], ["S", "8f", 0, 0.3734, 0.5542]], "relaxed_in": "r²SCAN", "before_relaxation": {"source": "a calculated one from the Open Quantum Materials Database", "space_group": "Cmcm", "cell": {"a": 3.463, "b": 13.521, "c": 9.275}, "sites": [["Na", "4c", 0, 0.2457, 0.25], ["Ti", "4a", 0, 0, 0], ["V", "4c", 0, 0.5269, 0.25], ["S", "4c", 0, 0.9144, 0.25], ["S", "8f", 0, 0.3742, 0.5556]]}}, "notes_on_the_results": {"notes": ["The states at the Fermi level are averaged over about 0.1 eV. Its bands overlap so little that this average may be what gives it most of them, so they and the Sommerfeld coefficient are only rough.", "Through its 8 S, Na shares faces with 2 Na, edges with 4 Na, 6 Ti and 3 V, and corners with 4 Ti and 4 V. Through its 6 S, Ti shares edges with 6 Na, 2 Ti and 4 V, and corners with 4 Na and 2 Ti (Ti–S–Ti 131°). Through its 4 S, V shares edges with 3 Na and 4 Ti, and corners with 4 Na and 2 V (V–S–V 101°).", "The formation energy is relative to bcc Na, ω-Ti (lower in r²SCAN than its usual form), bcc V and orthorhombic S₈.", "In its magnetic order, a distortion shifts atoms by up to 0.06 Å, which is averaged out in the structure that is given.", "It has no gap, as the valence and conduction bands overlap, by at least 0.03 eV."]}, "run_times": {"relaxation_and_ground_state": ["The learned potential PET-OMat, first guess at the structure, which DFT may not use (12 atoms): 8 s on 4 vCPUs (Intel Xeon).", "r²SCAN single point (12 atoms, 81 k-points, spin-polarised): 3.1 min on 4 vCPUs (Intel Xeon).", "r²SCAN relaxation, 7 runs (spin-polarised): from 25 s (12 atoms, 180 k-points, 7 steps) to 3.7 min (24 atoms, 100 k-points, 10 steps) on 16 vCPUs (Intel Xeon), summing to 13 min.", "r²SCAN single point, 5 runs (12 atoms, 144 k-points, light settings): from 14 s to 33 s (spin-polarised) on 4 vCPUs (Intel Xeon), summing to 2.0 min.", "r²SCAN single point, 13 runs (spin-polarised): from 7 s (24 atoms, 72 k-points, light settings) to 36 s (12 atoms, 432 k-points) on 16 vCPUs, summing to 4.2 min.", "r²SCAN single point with band energies, 2 runs (12 atoms, 432 k-points, spin-polarised): 54 s (bands at 35 k-points) and 66 s (bands at 264 k-points) on 16 vCPUs (Intel Xeon).", "Together these used 5.5 vCPU-hours."]}}